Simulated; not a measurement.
{"material": "amorphous Ti₅₀Hf₃₀La₂₀ oxide", "nominal_atomic_percent": {"Hf": 10.34, "La": 6.9, "O": 65.52, "Ti": 17.24}, "how_its_cells_were_made": "The learned potential PET-MAD-S 1.6 cooled 6 melts of about 98 atoms (starting temperature 4000 to 4400 K) at 88 to 96 K/ps, with its pressure corrected to DFT's, to 45% of their starting temperature, and then to 300 K in a few ps. VASP, in r²SCAN+rVV10 without spin, then relaxed each glass's atoms and volume at 0 K. Springs kept the hot anions from pairing. So fast a quench leaves more disorder than a real glass has, and the composition may really crystallise or unmix.", "cell": "Number 5 of 6. One cell's values scatter about the glass's.", "atoms_in_the_cell": {"Hf": 10, "La": 6, "O": 63, "Ti": 17}, "structure": {"method": "A learned potential's quench, last relaxed in r²SCAN+rVV10 by our DFT code.", "cubic_cell_side_angstrom": 10.711, "positions_angstrom": {"Hf": [[4.23, 5.59, 4.92], [5.55, 9.02, 4.02], [1.77, 4.75, 1.48], [8.72, 9.76, 4.29], [8.55, 8.75, 8.79], [7.76, 1.22, 6.63], [7.0, 8.78, 0.9], [7.08, 5.48, 9.76], [6.49, 1.13, 3.21], [0.91, 7.34, 3.23]], "La": [[0.67, 0.46, 6.86], [3.81, 6.44, 8.87], [3.38, 2.11, 4.32], [5.22, 3.75, 1.36], [6.68, 1.31, 9.84], [9.23, 4.2, 3.91]], "O": [[7.02, 10.13, 7.83], [10.57, 5.78, 2.44], [9.4, 0.2, 5.79], [1.28, 8.72, 6.24], [6.66, 3.59, 10.25], [2.47, 0.23, 5.44], [2.89, 3.2, 2.1], [9.75, 7.31, 9.72], [4.61, 9.59, 5.88], [2.36, 10.49, 0.46], [10.29, 9.83, 8.65], [6.95, 0.17, 5.02], [3.99, 9.3, 8.6], [2.5, 6.46, 2.41], [3.07, 5.95, 6.56], [5.94, 7.56, 7.37], [9.99, 10.64, 2.97], [3.29, 2.24, 9.66], [0.73, 1.45, 8.94], [4.49, 1.49, 1.02], [8.78, 1.28, 8.3], [0.48, 5.54, 0.09], [8.71, 5.12, 0.29], [4.77, 0.04, 3.48], [7.23, 8.19, 4.9], [4.82, 5.5, 2.96], [4.64, 3.67, 5.88], [10.02, 8.22, 4.37], [5.68, 6.04, 0.41], [1.72, 7.51, 8.96], [3.62, 7.92, 0.24], [10.55, 3.83, 5.81], [7.97, 3.32, 6.28], [0.89, 6.31, 4.98], [1.97, 2.88, 6.96], [7.14, 7.7, 9.83], [0.06, 5.96, 7.25], [1.87, 9.16, 3.49], [2.51, 4.36, 4.65], [3.36, 5.24, 0.42], [7.34, 1.48, 1.44], [1.86, 1.0, 2.57], [0.25, 8.28, 1.52], [5.53, 9.98, 0.07], [5.51, 4.89, 8.34], [10.0, 3.99, 8.76], [6.2, 5.57, 5.58], [8.91, 5.92, 5.52], [8.28, 10.05, 10.42], [1.95, 4.85, 8.63], [1.2, 3.18, 0.08], [8.32, 7.45, 1.63], [8.45, 1.96, 3.59], [6.12, 2.08, 7.53], [7.29, 9.81, 2.75], [3.98, 7.69, 4.52], [10.58, 0.5, 0.75], [5.44, 8.1, 2.17], [10.1, 3.17, 1.94], [8.94, 8.06, 6.93], [5.52, 2.77, 3.5], [9.07, 2.18, 10.6], [7.93, 5.6, 7.84]], "Ti": [[9.34, 4.53, 7.1], [7.41, 6.83, 6.18], [9.96, 3.76, 10.64], [9.97, 0.59, 9.69], [0.59, 6.27, 9.05], [4.31, 6.69, 1.6], [9.83, 6.88, 0.89], [3.8, 9.58, 10.42], [5.43, 9.26, 7.44], [0.95, 10.29, 2.02], [2.77, 1.69, 0.83], [1.68, 4.68, 6.28], [6.04, 3.87, 6.92], [2.72, 9.18, 5.17], [10.54, 7.44, 6.02], [9.23, 1.54, 1.86], [1.89, 2.98, 8.9]]}}, "density": {"method": "The volume that VASP's r²SCAN+rVV10 gave after the learned potential's quench.", "known_error": "It was 4% from the measured density (root mean square) in 45 oxide glasses and dense films.", "g_per_cm3": 6.0}, "thermal_conductivity": {"method": "Calculated by the harmonic theory of Allen and Feldman, in r²SCAN+rVV10 without spin, by our plane-wave PAW DFT code. That relaxed the cell's atoms again at its volume, to 0.003 eV/Å, and found its force constants by perturbation theory, at 500 eV and Γ. They were interpolated to 4×4×4 wavevectors, with the long-ranged forces of the Born charges. A mode's diffusivity sums its couplings to the others by the heat flux, and we gave that sum's delta function a Gaussian's standard deviation of 1.2 meV, which is four spacings of the lower half of the modes. The modes have Bose–Einstein statistics, and the structure is frozen at every temperature. Anharmonicity, the long free paths of sound waves, any electrons' heat and a film's interfaces are left out.", "known_error": "It usually reads low, and it failed its check on films. For about 55 bulk oxide glasses at room temperature, it gave a median 0.8 of the measured value, and 0.65 to 1.1 for eight in ten. About a quarter of those were measured as diffusivities, which we multiplied by our own heat capacities. For 19 oxide and nitride films the median was 0.8 too, but that range was 0.5 to 1.6, and it predicted the changes between one laboratory's films no better than assuming none. In–Zn and In–Ga–Zn oxides read 0.45 to 0.75, and no oxide of Hf or Zr could be checked. Other temperatures are nearly unchecked, and the cold values can be much lower still, as Si₃N₄'s was at 100 K.", "at_300_k_w_per_m_k": 0.812, "along_x_y_and_z_at_300_k_w_per_m_k": [0.789, 0.837, 0.809], "by_temperature_w_per_m_k": {"100 K": 0.374, "150 K": 0.534, "200 K": 0.657, "250 K": 0.747, "300 K": 0.812, "400 K": 0.893, "500 K": 0.939, "600 K": 0.967}}, "dielectric_response": {"method": "Perturbation theory in r²SCAN+rVV10 by our DFT code, on a shifted 2×2×2 mesh, with the ions' part from the harmonic modes at Γ. One soft mode can dominate that part in a cell.", "known_error": "These weren't themselves checked against measurements. In 356 oxide cells both constants were a median 2% above those of a method in VASP, whose static constant erred by about 25% against measured oxides. That one was 1.6 to 1.8 times too high for five of nine films with much La or Zr, and only 0.4 to 0.6 of the four highest measured constants, those of Nb₂O₅, SrTa₂O₆, LaLuO₃ and a bismuth borate.", "electronic_dielectric_constant": 4.71, "static_dielectric_constant": 23.5, "mean_born_charges_e": {"Hf": 5.24, "La": 4.38, "O": -2.56, "Ti": 4.86}}, "run_times": ["r²SCAN+rVV10 relaxation, perturbation theory with a field and Allen–Feldman sums in our DFT code (96 atoms): 647 s on 16 vCPUs (AMD EPYC)."]}